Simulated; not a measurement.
{"formula": "LuCu5", "space_group": "F-43m", "property": "surface energy and work function", "of": {"face": "(1 1 1)", "terminations": ["3 Cu, with Cu at 1.49 Å beneath it as cut", "Lu, with Cu at 0.51 Å beneath it as cut"]}, "method": {"name": "r²SCAN on a slab", "program": "our DFT code", "known_error": "In our r²SCAN tests, work functions were 0.2 eV too low on average and up to 0.7 (37 faces of 16 crystals), and five elements' mean surface energies within 21% of measurement; compounds' are untested."}, "notes": ["The surface stress is rough: in our test on one face of a metal, it went from 0.8 to 1.9 N/m with the mesh and the thickness.", "The cut breaks 33.9 Lu–Cu (2.86 to 2.99 Å) and 29.1 Cu–Cu (2.46 to 2.86 Å) bonds per nm², for the two new faces together.", "The slab's two sides differ, so its energy and stress are their means, and any pair of numbers is in the order of the terminations.", "The slab is bare and stoichiometric. A learned potential (PET-OMat) chose its cut and starting positions, from which r²SCAN relaxed it, with its middle held. A reconstruction may have been missed, and no other thickness was tried."], "values": {"mean_surface_energy_J_per_m2": 1.64, "work_function_eV": [4.31, 3.35], "mean_tensile_surface_stress_averaged_over_directions_N_per_m": 1.8, "outer_atoms_move_out_from_slab_middle_A": [{"Cu": -0.07}, {"Lu": -0.08}]}, "structure": {"cell": {"a": 6.906}, "sites": [["Lu", "4a", 0, 0, 0], ["Cu", "4c", 0.25, 0.25, 0.25], ["Cu", "16e", 0.624, 0.624, 0.624]], "relaxed_in": "r²SCAN", "starting_structure": "a calculated one from the Materials Project", "slab": {"atoms": 24, "thickness_A": 15.9, "surface_cell": {"a": 4.88, "b": 4.88, "gamma": 120.0}}}, "ground_state": {"method": "r²SCAN", "program": "our DFT code", "energy_above_hull_meV_per_atom": 0, "magnetic_order": "none"}, "notes_on_the_results": {"notes": ["Another cut of this face gives 1.57 J/m², as the mean of its two sides.", "The remaining notes are on the crystal's structure and ground state.", "An estimate puts this formula's other structure higher. It rests on a stored DFT result in VASP's r²SCAN, shifted by a fit to the scale of our DFT code's r²SCAN. Only the shift depends on a structure that a learned potential relaxed."]}, "run_times": {"this_property": ["The learned potential PET-OMat, first guess at the structure, which DFT may not use (6 atoms): 11 s on 4 vCPUs (AMD EPYC).", "The learned potential PET-OMat, screening and relaxations of candidate slabs, 3 runs (at most 112 atoms): from 43 s (1 face) to 2.8 min (7 faces) on 16 vCPUs (AMD EPYC), summing to 4.3 min.", "Our DFT code, r²SCAN relaxation in a fixed cell, 7 runs (cell with vacuum): from 15 s (24 atoms, 64 k-points, 4 steps) to 5.2 min (60 atoms, 32 k-points, 4 steps) on 16 vCPUs, summing to 13 min.", "Our DFT code, r²SCAN single point, 9 runs: from 16 s (24 atoms, 144 k-points, cell with vacuum) to 5.1 min (60 atoms, 72 k-points, cell with vacuum) on 16 vCPUs, summing to 13 min.", "Our DFT code, r²SCAN single point, 3 runs (6 atoms): from 2.4 min (2,448 k-points) to 4.5 min (2,592 k-points) on 4 vCPUs (Intel Xeon), summing to 9.6 min.", "Together these used 8.6 vCPU-hours.", "These runs were for 7 cuts of its faces together."]}}